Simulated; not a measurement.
{"formula": "BaAlH5", "space_group": "Pna2_1", "property": "band gap under pressure", "method": {"name": "r²SCAN, from cells of slightly less and more volume with the shape and atoms relaxed, at 0 K", "program": "dft", "known_error": "In our tests of r²SCAN on nine mostly stiff crystals without moments, the gap's dE/d ln V was on average 1.0 eV from the measured one and its dE/dP 7 meV per GPa, though a soft crystal's error per GPa can be many times that."}, "notes": ["The remaining notes are on the crystal's structure and ground state.", "The gap in r²SCAN is typically 20 to 30% too narrow, by our tests."], "caution": "Some of these results are doubtful; see the notes after them.", "structure": {"cell": {"a": 9.171, "b": 7.039, "c": 5.084}, "sites": [["Ba", "4a", 0.1864, 0.1549, 0], ["Al", "4a", 0.0409, 0.6535, 0.0264], ["H", "4a", 0.0078, 0.5524, 0.3473], ["H", "4a", 0.0781, 0.7865, 0.7534], ["H", "4a", 0.0843, 0.8421, 0.2308], ["H", "4a", 0.1406, 0.3038, 0.5219], ["H", "4a", 0.2062, 0.5436, 0.0408]], "relaxed_in": "r²SCAN", "starting_structure": "a calculated one from the Materials Project"}, "values": {"gap_slope_with_pressure_meV_per_GPa": -22.2, "gap_slope_with_log_volume_eV": 0.88, "least_direct_gap_slope_with_log_volume_eV": -0.18, "hydrostatic_bulk_modulus_GPa": 39.6}, "ground_state": {"method": "r²SCAN", "program": "dft", "energy_above_hull_meV_per_atom": 0, "band_gap_eV": 3.18, "magnetic_order": "none"}, "notes_on_the_results": {"notes": ["With 2% less and more volume (steps of 0.02 in ln V), and the shape and atoms relaxed, the pressure changes by +0.83 and −0.75 GPa, which is a bulk modulus of 39.6 GPa. Each 1% of volume changes a by 0.38%, b by 0.32% and c by 0.31%.", "The r²SCAN gap changes by −15 meV when squeezed and by +20 meV when stretched, so dE/d ln V is 0.88 eV and dE/dP is −22.2 meV per GPa.", "The least direct gap changes by +3 meV when squeezed and by −5 meV when stretched, so its dE/d ln V is −0.18 eV and its dE/dP is 4.6 meV per GPa.", "A slope of under 1 eV in the volume is within the method's error, so even its sign is unsure."]}, "run_times": {"this_property": ["r²SCAN relaxation in a fixed cell, 8 runs (28 atoms, 120 k-points): from 11 s (1 step) to 23 s (4 steps) on 16 vCPUs (AMD EPYC), summing to 2.5 min.", "r²SCAN single point with band energies, 3 runs (28 atoms, 36 k-points): from 12 s (bands at 47 k-points) to 13 s (bands at 41 k-points) on 16 vCPUs (AMD EPYC), summing to 38 s.", "Together these used 49 vCPU-minutes."]}}